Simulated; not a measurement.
{"formula": "Nd4N2Se3", "space_group": "C2/c", "property": "electronic permittivity and Born charges", "method": {"name": "HSE06 perturbation theory, with the ions held, on the structure from r²SCAN", "program": "our DFT code", "known_error": "In our tests of HSE06 on 19 crystals without moments, the electronic permittivity was typically 2% from the measured one, and at worst 35% too low, but no tested crystal had 4f in the core."}, "notes": ["The indices and the reflectance, at normal incidence, hold well below the gap and above the vibrations, and the polarisability is by Clausius and Mossotti's relation. A single permittivity is a mean over directions, and the single index and the reflectance follow from the mean electronic permittivity. The principal indices are listed lowest first, and the birefringence is their spread.", "Tensors have x along a and y in the plane of a and b, and a Born tensor is that of the atom at its site's listed position, with a row for each direction of the field. An element's sites are numbered in the structure's order.", "The structure's stability wasn't tested in HSE06.", "The remaining notes are on the crystal's structure and ground state.", "Nd is calculated as trivalent, with its 4f electrons held in the core, so their moment and levels are left out. Its PAW file is pslibrary's, regenerated with an added f projector that was set by agreement with VASP.", "The gap in r²SCAN is typically 20 to 30% too narrow, by our tests."], "caution": "Some of these results are doubtful; see the notes after them.", "values": {"electronic_permittivity": 6.71, "refractive_index": 2.59, "principal_refractive_indices": [2.549, 2.609, 2.614], "birefringence": 0.065, "reflectance_below_the_gap": 0.196, "electronic_polarisability_Å3_per_formula_unit": 34.0, "electronic_permittivity_tensor": [[6.67, 0, -0.15], [0, 6.83, 0], [-0.15, 0, 6.63]], "born_charges_e": [{"site": "Nd1", "mean": 3.86, "tensor": [[4.16, -0.15, 0.14], [-0.18, 4.03, 0.44], [0.16, 0.37, 3.4]]}, {"site": "Nd2", "mean": 3.88, "tensor": [[3.6, -0.53, -0.36], [-0.62, 4.03, 0.67], [-0.33, 0.68, 4.01]]}, {"site": "N", "mean": -3.92, "tensor": [[-3.65, 0.2, 0.26], [0.36, -4.29, -0.4], [0.09, -0.02, -3.81]]}, {"site": "Se1", "mean": -2.54, "tensor": [[-3.13, 0, 0.02], [0, -2.35, 0], [0.33, 0, -2.14]]}, {"site": "Se2", "mean": -2.55, "tensor": [[-2.54, 0.19, -0.05], [0.21, -2.59, 0.04], [-0.09, 0.05, -2.54]]}]}, "structure": {"cell": {"a": 13.135, "b": 10.214, "c": 6.48, "beta": 90.13}, "sites": [["Nd", "8f", 0.1264, 0.1838, 0.4707], ["Nd", "8f", 0.165, 0.4206, 0.9279], ["N", "8f", 0.2057, 0.3763, 0.5849], ["Se", "4e", 0, 0.4038, 0.25], ["Se", "8f", 0.1154, 0.1314, 0.9644]], "relaxed_in": "r²SCAN", "starting_structure": "a measured one from the Crystallography Open Database"}, "ground_state": {"method": "r²SCAN", "program": "our DFT code", "energy_above_hull_meV_per_atom": 0, "magnetic_order_without_4f_moments": "none"}, "notes_on_the_results": {"notes": ["The field's k-mesh was a little too coarse. So HSE06's response is corrected by two thirds of the change that r²SCAN shows from that mesh to a converged one, since HSE06's electronic permittivity changed by about that share in our tests. Uncorrected, the mean electronic permittivity is 6.52."]}, "run_times": {"this_property": ["Our DFT code, HSE06 single point (18 atoms, 12 k-points): 1.9 min on 16 vCPUs (AMD EPYC).", "Our DFT code, HSE06 DFPT permittivity and Born charges with their ground state (18 atoms, 12 k-points): 15 min on 32 vCPUs (AMD EPYC).", "Our DFT code, r²SCAN DFPT permittivity and Born charges with their ground state, 2 runs (18 atoms): 99 s (12 k-points) and 6.8 min (48 k-points, 288-point k-mesh for the field's response in a reduced basis) on 16 vCPUs (AMD EPYC).", "Together these used 11 vCPU-hours."]}}